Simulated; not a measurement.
{"formula": "Pb2ZrTiO6", "space_group": "P4mm", "property": "surface energy and band edges", "of": {"face": "(0 0 1)", "terminations": ["half a plane of Pb, with 4 O at 1.53 Å beneath it as cut", "half a plane of Pb, with O at 0.45 Å beneath it as cut"]}, "method": {"name": "r²SCAN on a slab", "program": "dft"}, "notes": ["The cut leaves half of one plane on each side, and a face that ends in a whole plane can have very different values.", "The cut breaks 18.8 Pb–O (2.52 to 2.86 Å) and 3.1 Zr–O (2.35 Å) bonds per nm², besides 6.3 Pb–O (2.90 Å) contacts, for the two new faces together.", "The slab's two sides differ, so its energy and stress are their means, and any pair of numbers is in the order of the terminations.", "The slab is bare and stoichiometric. A learned potential (PET-OMat) chose its cut.", "The values leave out spin–orbit coupling.", "The remaining notes are on the crystal's structure and ground state.", "The gap in r²SCAN is typically 20 to 30% too narrow, by our tests.", "With spin–orbit coupling a gap in r²SCAN is usually too narrow, so it needn't be nearer the real one than the gap without."], "caution": "Some of these results are doubtful; see the notes after them.", "values": {"mean_surface_energy_J_per_m2": null, "ionisation_energy_eV": null, "electron_affinity_eV": null}, "structure": {"cell": {"a": 5.646, "c": 4.324}, "sites": [["Pb", "2c", 0.5, 0, 0], ["Zr", "1a", 0, 0, 0.4384], ["Ti", "1b", 0.5, 0.5, 0.4486], ["O", "1a", 0, 0, 0.8948], ["O", "1b", 0.5, 0.5, 0.8516], ["O", "4d", 0.2584, 0.2584, 0.3537]], "relaxed_in": "r²SCAN", "starting_structure": "a calculated one from the Materials Project", "slab": {"atoms": 100, "thickness_A": 21.6, "surface_cell": {"a": 7.99, "b": 7.99, "gamma": 90.0}}}, "ground_state": {"method": "r²SCAN", "program": "dft", "energy_above_hull_meV_per_atom": 21, "magnetic_order": "none"}, "notes_on_the_results": {"notes": ["As cut, the slab has an electric field inside, from a polar cut or from charge that passes between its sides, and it wasn't relaxed. Another termination of this face needn't have one. Such a field tilts a slab's levels, and makes its energy depend on its thickness. So its figures are unreliable, and none is given as a value."], "on_the_method": {"known_error": "None applies, since it gives no value."}}, "run_times": {"this_property": ["The learned potential PET-OMat, first guess at the structure, which DFT may not use (10 atoms): 10 s on 4 vCPUs (AMD EPYC).", "The learned potential PET-OMat, screening and relaxations of candidate slabs, 5 runs (at most 128 atoms): from 59 s (1 face) to 7.1 min (12 faces) on 16 vCPUs, summing to 16 min.", "r²SCAN single point, 14 runs: from 13 s (30 atoms, 15 k-points, cell with vacuum) to 5.2 min (120 atoms, 35 k-points, cell with vacuum) on 16 vCPUs (AMD EPYC), summing to 19 min.", "r²SCAN single point, 8 runs: from 10 s (10 atoms, 105 k-points) to 40 s (30 atoms, 15 k-points, cell with vacuum) on 4 vCPUs, summing to 3.1 min.", "r²SCAN relaxation in a fixed cell, 5 runs (cell with vacuum): from 22 s (30 atoms, 12 k-points, 7 steps) to 3.2 min (140 atoms, 4 k-points, 11 steps) on 16 vCPUs (AMD EPYC), summing to 7.2 min.", "r²SCAN relaxation in a fixed cell (30 atoms, 12 k-points, cell with vacuum, 8 steps): 44 s on 4 vCPUs (AMD EPYC 9R05).", "r²SCAN single point with band energies, 3 runs (cell with vacuum): from 49 s (50 atoms, 15 k-points, bands at 26 k-points) to 4.3 min (140 atoms, 6 k-points, bands at 17 k-points) on 16 vCPUs (AMD EPYC), summing to 6.1 min.", "r²SCAN single point with band energies, 2 runs (10 atoms, bands at 1 k-point): 7 s (54 k-points) and 8 s (64 k-points) on 4 vCPUs (AMD EPYC).", "HSE06 single point with band energies (10 atoms, 64 k-points, bands at 2 k-points): 11 s on 16 vCPUs (AMD EPYC).", "HSE06 single point, 2 runs (30 atoms, 6 k-points, cell with vacuum): 3.7 to 3.9 min each on 16 vCPUs (AMD EPYC).", "Together these used 15 vCPU-hours.", "These runs were for 6 cuts of its faces together."]}}